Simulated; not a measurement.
{"formula": "Rh2Ge", "space_group": "P6_3/mmc", "property": "relaxed structure and formation energy", "method": {"name": "r²SCAN", "program": "dft", "known_error": "On alloys and other crystals with few anions or none in our tests, it missed measured formation enthalpies by 0.05 eV per atom and volumes by 1.5% on average. Its competing phases and elements may have used any of our builds. Put on one zero, their energies agreed within 0.13 meV per atom in nine of ten, but about one magnetic run in fifty ended in another state."}, "notes": ["A learned potential took the relaxation's first steps, and DFT finished it. No distortion of lower symmetry was looked for, except any that an order of spins or orbitals brings, so the crystal may be unstable against one.", "The hull is built from a list of measured and predicted phases of these elements, in the same method. Most of those were relaxed by a learned potential and then loosely by DFT, which in a few left the potential's cell as it was.", "In our tests the cohesive energies of 22 transition metals missed by 0.4 eV per atom on average, and a compound carries its elements' errors in proportion.", "The states at the Fermi level are averaged over about 0.1 eV.", "A label such as Rh1 counts that element's sites, in the structure's order.", "The formation energy is relative to fcc Rh and diamond Ge."], "structure": {"cell": {"a": 4.22, "c": 5.425}, "sites": [["Rh", "2a", 0, 0, 0], ["Rh", "2c", "1/3", "2/3", 0.25], ["Ge", "2d", "1/3", "2/3", 0.75]], "relaxed_in": "r²SCAN", "before_relaxation": {"source": "a calculated one from the Alexandria database", "space_group": "P6_3/mmc", "cell": {"a": 4.26, "c": 5.486}, "sites": [["Rh", "2a", 0, 0, 0], ["Rh", "2c", "1/3", "2/3", 0.25], ["Ge", "2d", "1/3", "2/3", 0.75]]}}, "values": {"formation_energy_eV_per_atom": -0.364, "energy_above_hull_meV_per_atom": 105, "cohesive_energy_eV_per_atom": 5.28, "band_gap_eV": 0.0, "states_at_fermi_level_per_eV_per_atom": 0.68, "unenhanced_sommerfeld_coefficient_mJ_per_K2_per_mol_of_atoms": 1.61, "density_g_per_cm3": 11.05, "volume_Å3_per_atom": 13.94, "magnetic_order": "none", "dimensions_of_bonding": 3, "is_polar": false, "nearest_neighbours_Å": {"Rh–Ge": 2.44, "Rh–Rh": 2.71}, "neighbours": {"Rh1": "8 Rh (2 at 2.71 and 6 at 2.79 Å) and 6 Ge at 2.79 Å", "Rh2": "5 Ge (3 at 2.44 and 2 at 2.71 Å) and 6 Rh at 2.79 Å", "Ge": "11 Rh (3 at 2.44, 2 at 2.71 and 6 at 2.79 Å)"}, "shortest_distances_of_other_pairs_Å": {"Ge–Ge": 3.65}, "lowest_mixture_of_other_formulas": [{"formula": "Rh3Ge2", "space_group": "P-3m1", "share_of_atoms": 0.833, "formation_energy_eV_per_atom": -0.516, "structure_is_by_analogy": true}, {"formula": "Rh", "share_of_atoms": 0.167}], "energy_above_that_mixture_meV_per_atom": 67}, "measured": ["Measured on Rh2Ge (Pnma): density 11 g/cm³.", "Measured on Rh2Ge (Pnma): density 11.2 g/cm³ (theoretical).", "Measured on Rh2Ge (Pnma): density 11.4 g/cm³ (experimental, not X-ray).", "Measured on GeRh2 (Pnma): volume 13.73 Å³/atom (diffraction)."], "notes_on_the_results": {"notes": ["The crystal lies 105 meV per atom above another structure of this formula, a measured one (COD 9009208) in space group Pnma. That structure has a formation energy of −0.468 eV per atom and 13.9 Å³ per atom, and is listed with 12 atoms in its primitive cell. On its own mesh of k-points, that structure's gap is zero in r²SCAN.", "The relaxed crystal is itself among the listed phases, one built by analogy with a form of Co₂Ge.", "No lower state came from starting with parallel or opposed spins."]}, "run_times": {"relaxation_and_ground_state": ["The learned potential PET-MAD, first guess at the structure, which DFT may not use (6 atoms): 16 s on 4 vCPUs (AMD EPYC).", "r²SCAN single point, 10 runs (6 atoms): from 7 s (700 k-points, light settings) to 20 s (567 k-points, spin-polarised, light settings) on 4 vCPUs (Intel Xeon), summing to 2.0 min.", "r²SCAN single point, 2 runs (12 atoms, 350 k-points, spin-polarised, light settings): 12 to 17 s each on 16 vCPUs (Intel Xeon).", "r²SCAN relaxation (6 atoms, 567 k-points, 5 steps): 13 s on 4 vCPUs (Intel Xeon).", "r²SCAN single point with band energies (6 atoms, 800 k-points, bands at 218 k-points): 21 s on 4 vCPUs (Intel Xeon).", "Together these used 19 vCPU-minutes."]}}